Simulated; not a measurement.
{"formula": "NaZnHf2F11", "space_group": "C2/m", "property": "band gap", "method": {"name": "HSE06, without phonons or spin–orbit coupling, but for the values that name the coupling", "program": "dft"}, "notes": ["The change that spin–orbit coupling makes to the gap is from HSE06 made self-consistent with it.", "Coordinates of k are in the reciprocal axes of the conventional cell."], "values": {"band_gap_eV": 8.91, "gap_type": "indirect, but nearly direct", "valence_top_at": "zone-boundary point k = (0, 0, 0.5)", "conduction_bottom_at": "Γ", "least_direct_gap_eV": 8.93, "least_direct_gap_at": "Γ", "band_gap_with_spin_orbit_eV": 8.9, "least_direct_gap_with_spin_orbit_eV": 8.93}, "structure": {"cell": {"a": 9.076, "b": 6.696, "c": 7.715, "beta": 116.21}, "sites": [["Na", "2a", 0, 0, 0], ["Zn", "2c", 0, 0, 0.5], ["Hf", "4i", 0.4936, 0, 0.764], ["F", "2d", 0, 0.5, 0.5], ["F", "4g", 0, 0.3288, 0], ["F", "4i", 0.2466, 0, 0.651], ["F", "4i", 0.2675, 0, 0.1079], ["F", "8j", 0.0171, 0.2053, 0.3128]], "relaxed_in": "r²SCAN", "starting_structure": "a calculated one from the Open Quantum Materials Database"}, "ground_state": {"method": "r²SCAN", "program": "dft", "energy_above_hull_meV_per_atom": 0, "band_gap_eV": 7.16, "band_gap_with_spin_orbit_eV": 7.14, "magnetic_order": "none"}, "notes_on_the_results": {"on_the_method": {"known_error": "In our tests on 19 halides to which it gave over 6 eV, HSE06 was 2 eV narrower than the measured gap on average."}}, "run_times": {"this_property": ["HSE06 single point with band energies, 2 runs (15 atoms): 8 s (18 k-points, bands at 1 k-point) and 25 s (36 k-points, bands at 6 k-points) on 16 vCPUs.", "HSE06+SOC single point with band energies (15 atoms, 18 k-points, bands at 1 k-point): 73 s on 16 vCPUs (Intel Xeon).", "Together these used 28 vCPU-minutes."]}}